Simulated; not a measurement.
{"formula": "Ca2SnS4", "space_group": "Ama2", "property": "Mössbauer parameters", "of": {"nucleus": "119Sn"}, "method": {"name": "r²SCAN+rVV10", "program": "dft", "known_error": "In our tests its isomer shifts missed 27 measured ones by 0.12 mm/s on average, and its splittings were typically a quarter off, and too large for tin(II)."}, "notes": ["The parameters are for atoms at rest. Velocities are for the γ ray of 23.87 keV. The splitting has the sign of eQVzz, for the excited level's tabulated quadrupole moment Q of −132 mb (Stone, IAEA, INDC(NDS)-0833, 2021).", "The isomer shift is against CaSnO₃ or SnO₂, from the density at the nucleus by a straight line that is fitted to the measured shifts of 27 sites. How well it ranks similar crystals hasn't been tested.", "Spin–orbit coupling is left out, which can move the gradients at and beside Sn. In our tests it moved some heavy elements' by next to nothing, and Bi's in Bi₂Se₃ by over half.", "The remaining notes are on the crystal's structure and ground state.", "The gap in r²SCAN+rVV10 is typically 20 to 30% too narrow, by our tests."], "caution": "The crystal's structure or ground state is in some doubt; see the notes after the results.", "structure": {"cell": {"a": 9.669, "b": 10.031, "c": 6.977}, "sites": [["Ca", "4a", 0, 0, 0], ["Ca", "4b", 0.25, 0.1918, 0.4616], ["Sn", "4b", 0.25, 0.2766, 0.9738], ["S", "4b", 0.25, 0.0643, 0.8066], ["S", "4b", 0.25, 0.445, 0.734], ["S", "8c", 0.052, 0.2665, 0.1779]], "relaxed_in": "r²SCAN+rVV10", "starting_structure": "a calculated one from the Alexandria database"}, "values": {"sites": {"Sn": {"isomer_shift_mm_per_s": 1.31, "quadrupole_splitting_mm_per_s": -0.46, "Vzz_1e21_V_per_m2": 5.03, "asymmetry": 0.79, "Vzz_axis": "towards a neighbouring S"}}}, "ground_state": {"method": "r²SCAN+rVV10", "program": "dft", "energy_above_hull_meV_per_atom": 79, "magnetic_order": "none"}, "notes_on_the_results": {"notes": ["By Löwdin's projections, Sn's valence shell holds 1.14 s and 2.02 p electrons, of which the p orbital along the axis of Vzz holds 0.66 electrons, and the two across it 0.68 each on average. These counts move charge from anions to cations, so they compare only between sites with like neighbours, and to about 0.03 electron. In our tests an imbalance of under 0.2 electron followed the gradient poorly. In a few test crystals an s electron was worth about +3.6 mm/s of shift, and a p electron −0.4.", "The remaining notes are on the crystal's structure and ground state.", "Another structure of this formula, one from the Materials Project in space group Pbam, lies 62 meV per atom below the crystal.", "Another structure of this formula, one from the Materials Project in space group Pnma, lies 57 meV per atom below the crystal."]}, "run_times": {"this_property": ["r²SCAN+rVV10 single point with electric field gradients (14 atoms, 144 k-points): 9 s on 16 vCPUs (Intel Xeon).", "r²SCAN+rVV10 single point (14 atoms, 144 k-points): 16 s on 16 vCPUs (Intel Xeon).", "Together these used 6.7 vCPU-minutes."]}}